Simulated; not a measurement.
{"formula": "CdSiP2", "space_group": "I-42d", "property": "the optical frequencies, with the atoms that move in each", "method": {"name": "lattice dynamics at Γ, starting from the crystal as relaxed in vdW-DF3-opt2", "program": "VASP 6.6.1", "run_in": "vdW-DF3-opt2", "as_run": ["VASP calculated the vibrations at Γ from displacements in vdW-DF3-opt2, for the relaxed crystal."], "in_general": "The harmonic frequencies at the zone centre of the primitive cell are calculated in the ground state's own method and magnetic order, for a metal or an insulator. They leave out the longitudinal shift, anharmonicity and the rest of the zone, so they can't show that a crystal is stable. Against 15 or more crystals' measurements, r²SCAN's and HSE06's highest frequency was typically 2 or 3% off, more if soft. Our DFT code gives the force constants, or VASP the forces on displaced atoms, from which our own scripts take them. The scripts impose the crystal's symmetry and the acoustic sum rule, and find the modes."}, "notes": ["VASP calculated the vibrations at Γ from displacements in vdW-DF3-opt2, for the relaxed crystal."], "values": {"lowest_optical_vibration_at_Γ_in_cm⁻¹": 62, "highest_vibration_at_Γ_without_the_longitudinal_shift_in_cm⁻¹": 467}, "structure": {"cell": {"a": 5.681, "c": 10.533}, "sites": [["Cd", "4a", 0, 0, 0], ["Si", "4b", 0, 0, 0.5], ["P", "8d", 0.2938, 0.25, 0.125]], "relaxed_in": "vdW-DF3-opt2", "starting_structure": "a calculated one from the Open Quantum Materials Database"}, "notes_on_the_results": {"notes": ["Optical vibrations at Γ in cm⁻¹, each with the element that has the largest share of its kinetic energy: 62 (×2, 81% Cd), 84 (92% Cd), 104 (36% Cd), 149 (×2, 34% P), 239 (×2, 48% P), 279 (×2, 85% P), 291 (100% P), 292 (85% P), 304 (59% P), 315 (100% P), 368 (100% P), 434 (65% Si), 436 (×2, 61% Si), 467 (×2, 53% Si), 467 (55% P). In a polar crystal these are the transverse frequencies.", "Each element's frequency in cm⁻¹, if one of its atoms moved in every primitive cell, all in step, with the other atoms held, as a root mean square over sites and directions: Cd 120, Si 361 and P 315. The root mean square of all the frequencies at Γ, with the three acoustic ones as zero, is 293 cm⁻¹."]}, "run_times": {"this_calculation": ["VASP, vdW-DF3-opt2 forces in one displaced cell for Γ phonons, 7 runs (8 atoms, 147 k-points): 85 s to 2.8 min each on 16 vCPUs, summing to 14 min."]}}